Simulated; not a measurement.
{"formula": "Sr2Pd3Ge", "space_group": "R-3m", "property": "surface energy and work function", "of": {"face": "(0 1 -1 2)", "termination": "half a plane of PdGe, with Sr at 1.00 Å beneath it as cut"}, "method": {"name": "r²SCAN on a slab", "program": "dft", "known_error": "In our r²SCAN tests, work functions were 0.2 eV too low on average and up to 0.7 (37 faces of 16 crystals), and five elements' mean surface energies within 21% of measurement; compounds' are untested."}, "notes": ["The surface stress is rough: in our test on one face of a metal, it went from 0.8 to 1.9 N/m with the mesh and the thickness.", "The cut leaves half of one plane on each side, and a face that ends in a whole plane can have very different values.", "The slab is bare and stoichiometric. A learned potential (PET-OMat) chose its cut and starting positions, from which r²SCAN relaxed it. A reconstruction may have been missed, and no other thickness was tried."], "structure": {"cell": {"a": 5.766, "c": 12.725}, "sites": [["Sr", "6c", 0, 0, 0.3727], ["Pd", "9d", 0.5, 0, 0.5], ["Ge", "3a", 0, 0, 0]], "relaxed_in": "r²SCAN", "starting_structure": "a calculated one from the Alexandria database", "slab": {"atoms": 48, "thickness_A": 15.7, "surface_cell": {"a": 5.39, "b": 11.53, "gamma": 90.0}}}, "values": {"surface_energy_J_per_m2": 0.72, "work_function_eV": 2.97, "tensile_surface_stress_averaged_over_directions_N_per_m": 1.6, "outer_atoms_move_out_from_slab_middle_A": {"Pd": -0.22, "Ge": -0.38}}, "ground_state": {"method": "r²SCAN", "program": "dft", "energy_above_hull_meV_per_atom": 38, "magnetic_order": "none"}, "notes_on_the_results": {"notes": ["The cut breaks 22.5 Sr–Pd (3.11 to 3.31 Å), 9.6 Sr–Ge (3.37 Å), 6.4 Pd–Ge (2.70 Å), 6.4 Pd–Pd (2.88 Å) and 6.4 Sr–Sr (3.24 to 3.48 Å) bonds per nm², for the two new faces together.", "Another cut of this face gives 0.78 J/m², as the mean of its two sides."]}, "run_times": {"this_property": ["The learned potential PET-OMat, first guess at the structure, which DFT may not use (6 atoms): 9 s on 4 vCPUs (AMD EPYC).", "The learned potential PET-OMat, screening and relaxations of candidate slabs, 4 runs (at most 112 atoms): from 39 s (1 face) to 4.7 min (12 faces) on 16 vCPUs (AMD EPYC), summing to 7.5 min.", "r²SCAN relaxation in a fixed cell, 6 runs (cell with vacuum): from 30 s (24 atoms, 49 k-points, 5 steps) to 2.0 min (48 atoms, 28 k-points, 5 steps) on 16 vCPUs (Intel Xeon), summing to 7.0 min.", "r²SCAN single point, 9 runs: from 23 s (12 atoms, 840 k-points) to 3.5 min (48 atoms, 60 k-points, cell with vacuum) on 16 vCPUs, summing to 15 min.", "r²SCAN single point, 3 runs (6 atoms): from 60 s (1,600 k-points) to 1.9 min (1,870 k-points) on 4 vCPUs (Intel Xeon), summing to 3.9 min.", "Together these used 8.1 vCPU-hours.", "These runs were for 6 cuts of its faces together."]}}